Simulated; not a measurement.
{"formula": "Sn2P2S6", "space_group": "Pc", "property": "the gap in a hybrid that is tuned to an exact condition in this crystal", "method": {"name": "an optimally tuned hybrid, starting from the crystal as relaxed in r²SCAN", "program": "Our DFT code; Quantum ESPRESSO 7.5 and the patched development version 8.0dev_s227 for the tuning; Wannier90 4.0.3", "run_in": "an optimally tuned hybrid with spin–orbit coupling", "in_general": "It is a PBE-based variant of Wing et al.'s hybrid (arXiv:2012.03278). Exact exchange has a share 1/ε∞ at long range. At short range it is tuned until removing an electron from a valence Wannier function costs its level's depth. Elements beyond Ni bring spin–orbit coupling. On 16 simple solids' measured cells, ours missed measured gaps by 0.13 eV on average, 0.4 at worst, allowing for omitted zero-point motion. Quantum ESPRESSO gives the energies, Wannier90 the function, pydefect the images' term and our DFT code the bands. Our own scripts find the share and the function's level and spread, and take spin–orbit coupling and off-mesh edges from a simpler hybrid.", "caveats": ["With r²SCAN's permittivity in place of a hybrid's, this version's gaps lay 0.1 eV under the published method's on average in 16 solids, and 0.3 eV under at most."]}, "notes": ["The crystal as relaxed in r²SCAN was calculated, with no atom moved, in a hybrid based on PBE whose share of exact exchange changes smoothly with the distance between electrons, from one value to another, and is half-way at 1.3 Å. That distance, set by a range parameter of 0.2 per bohr, is held fixed. Quantum ESPRESSO and Wannier90 tuned the share, and our DFT code gave the bands.", "Its formula, as written here, counts as 2 formula units."], "values": {"band_gap_by_the_optimally_tuned_hybrid_in_eV": 3.08, "excess_of_the_least_direct_gap_over_the_band_gap_by_the_optimally_tuned_hybrid_in_eV": 0.1, "tuned_share_of_exact_exchange_at_short_range_in_%": 26.2, "spread_of_the_Wannier_function_that_it's_tuned_on_in_Å²": 2.73}, "structure": {"cell": {"a": 6.601, "b": 7.577, "c": 11.885, "beta": 123.88}, "sites": [["Sn", "2a", 0, 0.1042, 0], ["Sn", "2a", 0.4599, 0.3623, 0.5175], ["P", "2a", 0.08, 0.3628, 0.6414], ["P", "2a", 0.3289, 0.1435, 0.7708], ["S", "2a", 0.101, 0.0527, 0.2494], ["S", "2a", 0.3121, 0.4507, 0.1524], ["S", "2a", 0.4889, 0.0681, 0.6723], ["S", "2a", 0.5569, 0.2309, 0.9612], ["S", "2a", 0.8575, 0.2513, 0.4562], ["S", "2a", 0.905, 0.4525, 0.726]], "relaxed_in": "r²SCAN", "starting_structure": "a measured one from the Crystallography Open Database"}, "notes_on_the_results": {"notes": ["At long range the share is 15.4%, the inverse of the electronic permittivity, which by perturbation theory in r²SCAN is 6.51, the mean of the principal values 6.19, 6.29 and 7.05.", "The share at short range was tuned on a Wannier function of the topmost isolated valence bands (8.5 per formula unit). Of the functions nearest to S, which make up 100% of the levels near the valence top, it had the highest mean level in a first trial. Its centre is at S, and its spread is 2.73 Å².", "In exact theory, taking an electron out of the highest filled level costs just that level's depth. A solid's bands are too spread out to show whether a hybrid obeys this, so it is asked of the function. In a cell of 40 atoms, with 0.32 eV added for the hole's periodic images, taking the electron out cost within 0.01 eV of the depth at a share of 26%, and 0.08 eV less than the depth at a share of 30%. A straight line through those gives the tuned share, 26.2%. An error of a tenth in the images' term would move that by 1.5 points.", "Band gap in the tuned hybrid, with spin–orbit coupling: 3.08 eV, indirect, from a point near k = (0.16, 0.32, −0.21) to a point near k = (0.5, 0.21, −1). The least direct gap is 3.18 eV, at the zone-boundary point k = (0.5, 0, −1). Without the coupling the band gap is 3.13 eV. The change that the coupling makes was found on a coarser k-mesh. Here k is in the reciprocal axes of the conventional cell."]}, "run_times": {"this_calculation": ["Our DFT code, r²SCAN DFPT permittivity and Born charges with their ground state (20 atoms, 36 k-points, further k-points of its own for the field's response): 62 s on 16 vCPUs (AMD EPYC).", "pydefect, image-charge correction: 2 s on 4 vCPUs (AMD EPYC).", "Our DFT code, PBE-based global hybrid single point with band energies (20 atoms, 24 k-points, bands at 9 k-points): 6.8 min on 32 vCPUs (Intel Xeon).", "Our DFT code, PBE-based global hybrid single point with band energies (20 atoms, 8 k-points, bands at 9 k-points): 2.1 min on 16 vCPUs (AMD EPYC).", "Our DFT code, range-separated hybrid single point (20 atoms, 24 k-points): 1.8 min on 32 vCPUs (Intel Xeon).", "Our DFT code, range-separated hybrid single point (20 atoms, 8 k-points): 38 s on 16 vCPUs (AMD EPYC).", "Our DFT code, r²SCAN+SOC single point with band energies (20 atoms, 12 k-points, with a search for the band edges over many further k-points): 25 s on 16 vCPUs (AMD EPYC).", "Our DFT code, PBE-based global hybrid+SOC single point with band energies (20 atoms, 8 k-points, bands at 4 k-points): 10 min on 32 vCPUs (Intel Xeon)."]}}